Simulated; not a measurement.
{"material": "Co(0001) on TaN-ended Ta₂N(−12−11) (ε-Fe₂N structure)", "family": "metal films on ceramics with which they would react", "design": {"metal": "Co(0001)", "substrate": "Ta2N(-12-11):TaN"}, "interface": "Co(0001) on TaN-ended Ta₂N(−12−11) (ε-Fe₂N structure)", "metal_structure": "hcp", "model": "A clean film on a clean face, at 0 K. It is strained to a common cell with at least six of its atoms to a layer, and never to a smaller one or a multiple of that, even where the two lattices match, so it usually meets the face at many different sites. The work of adhesion is the work to part them, or twice the metal's surface energy if that is less. The contact angle follows from it by the Young–Dupré equation.", "method": "r²SCAN+rVV10 with PAW at 450 eV, in the DFT code. The learned potential PET-MAD searched for the face's reconstruction and the film's placing, and DFT relaxed the lowest that it found, with the ceramic's lower half held and the film's outer layers rigid. There is no dipole correction. Each material's crystal and surface energy, and an insulator's band edges, were calculated once beforehand, and aren't among this design's timed runs.", "check_against_measurements": {"summary": "This method failed its check. On 45 pairs that would react, changes in the work of adhesion were 1.3 J/m² from those of liquid drops, mostly read at second hand, where 0.45 was allowed and predicting none gives 0.94. Under half of the large changes had the right sign. The drops' works were divided by 0.78, for temperature. A real drop lies on the products of its reaction, while this film lies on the unreacted crystal. The angle was not scored, and the height and any barrier are unchecked.", "properties": {}}, "warnings": ["This face's ending names its highest atoms, or an ionic crystal's highest cation, which needn't make up its whole outer plane.", "The pair was screened for reactions by a potential with no spin, which can miss this metal's."], "work_of_adhesion_J_per_m2": 4.28, "work_to_part_J_per_m2": 4.28, "work_to_part_before_sides_relax_J_per_m2": 4.98, "work_to_part_by_PET_MAD_J_per_m2": 4.91, "given_back_as_sides_relax_J_per_m2": {"film": 0.31, "ceramic": 0.39}, "contact_angle_degrees": 47, "metal_surface_energy_J_per_m2": 2.55, "ceramic_surface_energy_mean_of_both_faces_J_per_m2": 2.78, "first_layer_above_highest_ceramic_atom_angstrom": 2.01, "first_layer_to_nearest_ceramic_atom": {"Co–Ta": {"least_angstrom": 2.37, "mean_angstrom": 2.59, "film_atoms": 19, "film_atoms_near_the_least": 17, "near_means_within_angstrom": 0.35}, "Co–N": {"least_angstrom": 2.14, "mean_angstrom": 3.12, "film_atoms": 19, "film_atoms_near_the_least": 3, "near_means_within_angstrom": 0.35}}, "in_the_top_angstrom_of_a_cell_of_the_bare_face": "2 N and 6 Ta", "area_angstrom2": 102.1, "film_principal_strains": [0.0623, -0.0382], "angle_as_laid_between_film_shortest_in_plane_bond_and_face_shortest_repeat_degrees": 8.2, "k_mesh": [3, 2, 1], "crystals": ["Ta₂N is indexed in P-31m, with a = 5.279 Å, c = 4.921 Å, as DFT relaxed it. It started from the Materials Project's entry mp-1079438, which PET-MAD relaxed first."], "structure_relaxed_by_PET_MAD": {"cell_angstrom": [[5.792, 7.075, 0.0], [-8.641, 7.075, 0.0], [0.0, 0.0, 26.971]], "elements": ["Ta", "Ta", "Ta", "Ta", "Ta", "Ta", "N", "N", "N", "N", "Ta", "Ta", "Ta", "Ta", "Ta", "Ta", "N", "N", "Ta", "Ta", "Ta", "Ta", "Ta", "Ta", "N", "N", "N", "N", "Ta", "Ta", "Ta", "Ta", "Ta", "Ta", "N", "N", "Ta", "Ta", "Ta", "Ta", "Ta", "Ta", "N", "N", "N", "N", "Ta", "Ta", "Ta", "Ta", "Ta", "Ta", "N", "N", "Ta", "Ta", "Ta", "Ta", "Ta", "Ta", "N", "N", "N", "N", "Ta", "Ta", "Ta", "Ta", "Ta", "Ta", "N", "N", "Co", "Co", "Co", "Co", "Co", "Co", "Co", "Co", "Co", "Co", "Co", "Co", "Co", "Co", "Co", "Co", "Co", "Co", "Co", "Co", "Co", "Co", "Co", "Co", "Co", "Co", "Co", "Co", "Co", "Co", "Co", "Co", "Co", "Co", "Co", "Co", "Co", "Co", "Co", "Co", "Co", "Co", "Co", "Co", "Co", "Co", "Co", "Co", "Co", "Co", "Co", "Co", "Co", "Co", "Co", "Co", "Co", "Co", "Co", "Co", "Co", "Co", "Co", "Co", "Co", "Co", "Co", "Co", "Co", "Co", "Co", "Co", "Co", "Co", "Co", "Co"], "positions_angstrom": [[-6.766, 5.476, 13.564], [0.438, 5.579, 13.579], [-1.432, 3.206, 13.606], [-2.838, 10.212, 13.617], [2.362, 7.904, 13.628], [-4.858, 7.857, 13.752], [-1.608, 5.257, 13.238], [-3.062, 12.311, 13.423], [0.273, 7.71, 13.428], [-6.93, 7.591, 13.439], [0.071, 9.812, 13.332], [1.436, 2.674, 13.458], [-3.748, 5.032, 13.414], [3.452, 5.151, 13.52], [-0.421, 0.328, 13.375], [-1.834, 7.353, 13.35], [-1.884, 1.539, 12.33], [-3.34, 8.579, 12.36], [-3.383, 2.765, 11.308], [-4.829, 9.848, 11.392], [-1.467, 5.11, 11.197], [-2.914, 12.198, 11.264], [0.481, 7.522, 11.252], [-6.745, 7.5, 11.289], [0.256, 9.64, 11.153], [1.689, 2.562, 11.211], [-3.604, 4.911, 11.173], [3.612, 4.899, 11.214], [-3.813, 7.047, 10.981], [3.426, 7.031, 10.975], [-1.886, 9.385, 10.969], [-0.432, 2.318, 10.966], [-5.718, 4.686, 10.953], [1.51, 4.683, 11.0], [-7.211, 5.902, 9.959], [0.037, 5.9, 9.939], [-0.046, 0.038, 8.975], [-1.471, 7.113, 8.975], [0.46, 9.472, 8.974], [1.884, 2.397, 8.974], [-3.403, 4.754, 8.974], [3.814, 4.754, 8.974], [-3.608, 6.893, 8.788], [3.608, 6.893, 8.788], [-1.678, 9.251, 8.788], [-0.253, 2.177, 8.788], [-1.838, 11.378, 8.619], [-0.414, 4.303, 8.619], [-5.725, 6.631, 8.619], [1.492, 6.631, 8.619], [-2.381, 1.95, 8.574], [-3.805, 9.024, 8.574], [1.892, 10.266, 7.622], [-5.324, 10.266, 7.622], [-5.412, 4.431, 6.736], [1.805, 4.431, 6.736], [-3.42, 6.739, 6.606], [3.796, 6.739, 6.606], [-1.487, 9.098, 6.606], [-0.062, 2.023, 6.606], [-1.685, 11.241, 6.297], [-0.261, 4.166, 6.297], [-5.561, 6.509, 6.298], [1.656, 6.509, 6.298], [1.37, 8.58, 6.499], [-5.846, 8.58, 6.499], [-2.348, 4.039, 6.504], [-3.772, 11.113, 6.504], [-7.742, 6.339, 6.347], [-0.525, 6.339, 6.347], [5.266, 7.505, 5.5], [-1.951, 7.505, 5.5], [2.594, 13.166, 15.597], [1.432, 10.748, 15.49], [0.357, 8.449, 15.443], [5.016, 13.346, 15.752], [1.039, 14.884, 16.058], [0.232, 12.768, 15.566], [-1.064, 10.546, 15.475], [3.577, 15.346, 15.58], [-0.402, 16.707, 15.658], [-1.45, 14.522, 15.432], [-2.868, 12.288, 15.432], [1.945, 17.06, 15.726], [-2.121, 18.361, 15.55], [-3.236, 16.183, 15.553], [-4.487, 14.068, 15.526], [0.485, 18.853, 15.842], [-4.768, 18.229, 15.791], [-5.666, 16.064, 15.655], [-6.824, 13.522, 15.619], [2.515, 14.482, 17.648], [1.329, 12.226, 17.569], [0.192, 9.947, 17.5], [4.964, 14.841, 17.549], [0.836, 16.377, 17.705], [-0.369, 14.003, 17.577], [-1.291, 11.862, 17.476], [-2.301, 9.654, 17.539], [-0.801, 18.109, 17.595], [-1.756, 15.903, 17.508], [-2.832, 13.708, 17.445], [-3.791, 11.485, 17.567], [-2.218, 19.98, 17.588], [-3.297, 17.741, 17.557], [-4.375, 15.516, 17.551], [-5.426, 13.293, 17.605], [3.846, 12.58, 17.615], [2.705, 10.308, 17.59], [-6.956, 15.139, 17.517], [2.488, 13.022, 19.468], [1.419, 10.787, 19.468], [0.349, 8.553, 19.468], [5.072, 13.394, 19.468], [0.974, 14.883, 19.468], [-0.096, 12.649, 19.468], [-1.165, 10.415, 19.468], [3.558, 15.256, 19.468], [-0.54, 16.745, 19.468], [-1.61, 14.511, 19.468], [-2.679, 12.277, 19.468], [2.043, 17.117, 19.468], [-2.055, 18.607, 19.468], [-3.124, 16.373, 19.468], [-4.194, 14.138, 19.468], [0.529, 18.979, 19.468], [-4.639, 18.234, 19.468], [-5.708, 16.0, 19.468], [-6.778, 13.766, 19.468], [2.34, 14.387, 21.471], [1.27, 12.153, 21.471], [0.201, 9.919, 21.471], [4.924, 14.759, 21.471], [0.826, 16.249, 21.471], [-0.244, 14.014, 21.471], [-1.313, 11.78, 21.471], [-2.383, 9.546, 21.471], [-0.689, 18.11, 21.471], [-1.758, 15.876, 21.471], [-2.828, 13.642, 21.471], [-3.897, 11.408, 21.471], [-2.203, 19.972, 21.471], [-3.272, 17.738, 21.471], [-4.342, 15.504, 21.471], [-5.412, 13.27, 21.471], [3.854, 12.525, 21.471], [2.785, 10.291, 21.471], [-6.926, 15.132, 21.471]]}, "structure_relaxed_by_DFT": {"cell_angstrom": [[5.792, 7.075, 0.0], [-8.641, 7.075, 0.0], [0.0, 0.0, 26.971]], "elements": ["Ta", "Ta", "Ta", "Ta", "Ta", "Ta", "N", "N", "N", "N", "Ta", "Ta", "Ta", "Ta", "Ta", "Ta", "N", "N", "Ta", "Ta", "Ta", "Ta", "Ta", "Ta", "N", "N", "N", "N", "Ta", "Ta", "Ta", "Ta", "Ta", "Ta", "N", "N", "Ta", "Ta", "Ta", "Ta", "Ta", "Ta", "N", "N", "N", "N", "Ta", "Ta", "Ta", "Ta", "Ta", "Ta", "N", "N", "Ta", "Ta", "Ta", "Ta", "Ta", "Ta", "N", "N", "N", "N", "Ta", "Ta", "Ta", "Ta", "Ta", "Ta", "N", "N", "Co", "Co", "Co", "Co", "Co", "Co", "Co", "Co", "Co", "Co", "Co", "Co", "Co", "Co", "Co", "Co", "Co", "Co", "Co", "Co", "Co", "Co", "Co", "Co", "Co", "Co", "Co", "Co", "Co", "Co", "Co", "Co", "Co", "Co", "Co", "Co", "Co", "Co", "Co", "Co", "Co", "Co", "Co", "Co", "Co", "Co", "Co", "Co", "Co", "Co", "Co", "Co", "Co", "Co", "Co", "Co", "Co", "Co", "Co", "Co", "Co", "Co", "Co", "Co", "Co", "Co", "Co", "Co", "Co", "Co", "Co", "Co", "Co", "Co", "Co", "Co"], "positions_angstrom": [[-6.75, 5.464, 13.476], [0.484, 5.547, 13.537], [-1.394, 3.204, 13.609], [-2.871, 10.228, 13.582], [2.369, 7.858, 13.618], [-4.845, 7.795, 13.693], [-1.615, 5.266, 13.308], [-3.046, 12.319, 13.415], [0.279, 7.678, 13.417], [-6.934, 7.569, 13.423], [0.045, 9.777, 13.28], [1.447, 2.633, 13.384], [-3.756, 5.035, 13.338], [3.468, 5.133, 13.341], [-0.407, 0.305, 13.304], [-1.818, 7.354, 13.297], [-1.896, 1.545, 12.345], [-3.34, 8.582, 12.347], [-3.387, 2.77, 11.303], [-4.829, 9.838, 11.336], [-1.466, 5.113, 11.224], [-2.904, 12.195, 11.239], [0.471, 7.506, 11.242], [-6.747, 7.499, 11.258], [0.256, 9.639, 11.144], [1.686, 2.57, 11.191], [-3.613, 4.905, 11.155], [3.598, 4.898, 11.175], [-3.825, 7.052, 10.962], [3.404, 7.054, 10.955], [-1.898, 9.414, 10.949], [-0.453, 2.339, 10.968], [-5.718, 4.68, 10.914], [1.495, 4.679, 10.961], [-7.203, 5.893, 9.947], [0.03, 5.891, 9.938], [-0.046, 0.038, 8.975], [-1.471, 7.113, 8.975], [0.46, 9.472, 8.974], [1.884, 2.397, 8.974], [-3.403, 4.754, 8.974], [3.814, 4.754, 8.974], [-3.608, 6.893, 8.788], [3.608, 6.893, 8.788], [-1.678, 9.251, 8.788], [-0.253, 2.177, 8.788], [-1.838, 11.378, 8.619], [-0.414, 4.303, 8.619], [-5.725, 6.631, 8.619], [1.492, 6.631, 8.619], [-2.381, 1.95, 8.574], [-3.805, 9.024, 8.574], [1.892, 10.266, 7.622], [-5.324, 10.266, 7.622], [-5.412, 4.431, 6.736], [1.805, 4.431, 6.736], [-3.42, 6.739, 6.606], [3.796, 6.739, 6.606], [-1.487, 9.098, 6.606], [-0.062, 2.023, 6.606], [-1.685, 11.241, 6.297], [-0.261, 4.166, 6.297], [-5.561, 6.509, 6.298], [1.656, 6.509, 6.298], [1.37, 8.58, 6.499], [-5.846, 8.58, 6.499], [-2.348, 4.039, 6.504], [-3.772, 11.113, 6.504], [-7.742, 6.339, 6.347], [-0.525, 6.339, 6.347], [5.266, 7.505, 5.5], [-1.951, 7.505, 5.5], [2.467, 13.04, 15.744], [1.398, 10.638, 15.436], [0.276, 8.285, 15.474], [4.963, 13.22, 15.839], [0.932, 14.788, 16.066], [0.064, 12.539, 15.715], [-1.181, 10.343, 15.609], [3.429, 15.224, 15.642], [-0.593, 16.59, 15.81], [-1.559, 14.388, 15.598], [-2.831, 12.209, 15.54], [1.885, 16.98, 15.794], [-2.26, 18.26, 15.604], [-3.262, 16.07, 15.642], [-4.443, 13.978, 15.627], [0.357, 18.708, 15.737], [-4.815, 18.153, 15.892], [-5.746, 15.936, 15.781], [-6.868, 13.43, 15.747], [2.294, 15.036, 17.826], [1.137, 12.798, 17.79], [0.075, 10.542, 17.658], [4.808, 15.371, 17.631], [0.65, 16.797, 17.828], [-0.496, 14.576, 17.791], [-1.466, 12.37, 17.607], [-2.488, 10.175, 17.705], [-0.896, 18.656, 17.74], [-1.971, 16.44, 17.71], [-3.03, 14.189, 17.597], [-4.071, 11.974, 17.684], [-2.382, 20.552, 17.764], [-3.432, 18.322, 17.738], [-4.508, 16.07, 17.77], [-5.598, 13.823, 17.745], [3.673, 13.1, 17.782], [2.547, 10.847, 17.768], [-7.147, 15.679, 17.664], [2.428, 12.717, 19.749], [1.359, 10.483, 19.749], [0.289, 8.249, 19.749], [5.012, 13.089, 19.749], [0.914, 14.579, 19.749], [-0.156, 12.345, 19.749], [-1.225, 10.11, 19.749], [3.498, 14.951, 19.749], [-0.6, 16.44, 19.749], [-1.67, 14.206, 19.749], [-2.739, 11.972, 19.749], [1.984, 16.813, 19.749], [-2.115, 18.302, 19.749], [-3.184, 16.068, 19.749], [-4.254, 13.834, 19.749], [0.469, 18.675, 19.749], [-4.698, 17.93, 19.749], [-5.768, 15.696, 19.749], [-6.837, 13.462, 19.749], [2.28, 14.082, 21.752], [1.211, 11.848, 21.752], [0.141, 9.614, 21.752], [4.864, 14.455, 21.752], [0.766, 15.944, 21.752], [-0.304, 13.71, 21.752], [-1.373, 11.476, 21.752], [-2.443, 9.242, 21.752], [-0.749, 17.806, 21.752], [-1.818, 15.572, 21.752], [-2.888, 13.338, 21.752], [-3.957, 11.104, 21.752], [-2.263, 19.668, 21.752], [-3.332, 17.434, 21.752], [-4.402, 15.199, 21.752], [-5.471, 12.965, 21.752], [3.794, 12.221, 21.752], [2.725, 9.986, 21.752], [-6.986, 14.827, 21.752]]}, "notes_on_the_results": {"warnings": ["By PET-MAD's energies of known phases, these two would react, by 0.22 eV an atom. This is their contact before any new phase has grown."]}, "run_times": ["search of a film's placings with PET-MAD (148 atoms): 115 s on 16 vCPUs (Intel Xeon).", "r²SCAN+rVV10 relaxation of a slab (148 atoms): 2,905 s on 60 vCPUs (AMD EPYC).", "r²SCAN+rVV10 relaxation of a slab, 5 runs (72 to 76 atoms): 64 to 3,419 s each on 16 vCPUs (AMD EPYC, Intel Xeon)."]}